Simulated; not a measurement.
{"formula": "CuC2N8·H2O", "space_group": "C2/c", "property": "effective masses", "method": {"name": "r²SCAN without spin–orbit coupling or phonons, as the bare bands' conductivity masses, averaged over each edge's carriers at 300 K", "program": "The DFT code and BoltzTraP2 26.3.1", "known_error": "We have no test on magnets or on bands as narrow as its electrons' and holes', whose masses depend strongly on the functional, and whose real carriers often hop as small polarons."}, "notes": ["A carrier's mass is the harmonic mean over directions.", "The distance to the next band is the least at one k-point, among the states within 0.1 eV of the edge.", "The moments are held in their order, which a real crystal may have lost at 300 K. Another order, even of nearly the same energy, can halve or double a heavy mass.", "Values are capped at 50 mₑ. A heavier mass is only rough, and the interpolation's noise can make it far too light.", "Coordinates of k are in the reciprocal axes of the conventional cell.", "The remaining notes are on the crystal's structure and ground state.", "r²SCAN can choose the wrong magnetic order, or give one to a crystal that really has none."], "caution": "Some of these results are doubtful; see the notes after them.", "structure": {"cell": {"a": 11.21, "b": 7.67, "c": 8.682, "beta": 128.86}, "sites": [["Cu", "4c", 0.25, 0.25, 0], ["C", "8f", 0.0575, 0.068, 0.2359], ["O", "4e", 0, 0.6, 0.25], ["N", "8f", 0.0565, 0.1827, 0.1207], ["N", "8f", 0.1789, 0.0397, 0.8227], ["N", "8f", 0.1802, 0.1411, 0.1393], ["N", "8f", 0.2458, 0.4902, 0.7413], ["H", "8f", 0.0351, 0.4764, 0.6965]], "relaxed_in": "r²SCAN", "starting_structure": "a measured one from the Crystallography Open Database"}, "values": {"electron_mass_mₑ": 20, "electron_masses_by_direction_mₑ": {"at 2° from c": 9.8, "along b": 29, "at 2° from the normal to the bc plane": "over 50"}, "electron_density_of_states_mass_mₑ": 15, "effective_density_of_conduction_states_at_300_K_per_cm3": 1.5e+21, "conduction_bottom_at": "zone-boundary point k = (0.5, 0.5, −0.5)", "distance_to_the_next_conduction_band_of_its_spin_eV": 2.22, "hole_mass_mₑ": 7.7, "hole_masses_by_direction_mₑ": {"at 15° from c": 6.0, "along b": 7.1, "at 15° from the normal to the bc plane": 12}, "hole_density_of_states_mass_mₑ": 8.5, "effective_density_of_valence_states_at_300_K_per_cm3": 6.3e+20, "valence_top_at": "zone-boundary point k = (0.5, 0.5, −0.5)", "distance_to_the_next_valence_band_of_its_spin_eV": 0.03}, "ground_state": {"method": "r²SCAN", "program": "dft", "energy_above_hull_meV_per_atom": 340, "magnetic_order": "antiferromagnetic"}, "notes_on_the_results": {"notes": ["Electrons, whose edge lies at the zone-boundary point k = (0.5, 0.5, −0.5): 9.82 mₑ at 2° from c, 28.8 along b and 80 at 2° from the normal to the bc plane, with a harmonic mean of 20.1. Their density-of-states mass, with all bands and valleys, is 15.0 mₑ. At the edge's own wavevector, the next band of its spin lies 2.33 eV higher. Among the states within 0.1 eV of the edge, that vertical distance falls to about 2.22 eV.", "The gap of these bands, 1.87 eV, is well under HSE06's, 4.39, but HSE06 can overstate the gaps of such compounds, so either may be the nearer.", "The remaining notes are on the crystal's structure and ground state.", "Without a U, the gap in r²SCAN of a compound with moments on an open d shell can be several times too narrow."]}, "run_times": {"this_property": ["r²SCAN single point with band energies, 4 runs (28 atoms, 150 k-points, spin-polarised): from 40 s (bands at 92 k-points) to 79 s (bands at 320 k-points) on 16 vCPUs (AMD EPYC), summing to 3.9 min.", "BoltzTraP2, band interpolation and Boltzmann transport (28 atoms, 6 bands, 358 irreducible k-points): 4 s on 4 vCPUs (Intel Xeon).", "Together these used 62 vCPU-minutes."]}}